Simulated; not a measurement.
{"title": "Selective deposition: binding and first reactions of EtOH [ethanol] on bare Pt(111)", "notation": "A star marks what is bound to the surface.", "series": [{"series": "Selective deposition: EtOH [ethanol] on each surface", "what_changes": "the surface"}, {"series": "Selective deposition: each inhibitor on bare Pt(111)", "what_changes": "the inhibitor"}], "method": {"slab": "The slab was cut from the bulk crystal, with 4 atomic layers. The lowest 2 are held at the bulk's places. For this record DFT relaxed all but the 32 held atoms of the slab's 64 (Pt₆₄), in a periodic cell of 11.10 by 11.10 Å at 120° (1.07 nm²) that is 25 Å high.", "dft": "Plane-wave PAW DFT, with a cutoff of 570 eV (around which the plane waves fade out), a 3×3 mesh of k-points centred on Γ, Gaussian smearing of 0.2 eV and a dipole correction. Each gas is one molecule in a box, at the same cutoff. Structures were converged on r²SCAN+rVV10's own forces, to 0.03 eV/Å unless a doubt says otherwise, by our optimiser, in which a learned potential only chooses the next point. Each energy is then a single point with a search for lower electronic states, magnetic ones included. The values in optB88-vdW, rev-vdW-DF2 and RPBE are such single points on r²SCAN+rVV10's structures, and not those methods' own minima or saddles. RPBE has no dispersion term, so can put a state that dispersion binds, as it does a large adsorbed molecule, far too high.", "search_for_poses": "Poses of the whole molecule were proposed by the learned potential PET-MAD-S 1.6.0 and another learned potential, from 240 starts and by brief heating. DFT relaxed 7 of the lowest. The bound state is the lowest that stayed whole, of those and of the reactions' own starts, and a lower one may exist.", "search_for_reactions": "The sorts of reaction were chosen by rule, from the molecule's groups and the face's sites. Each was searched with the potential PET-MAD (PET-MAD-S 1.6, learned from r²SCAN without spin), with D3(BJ) added, from many docked starts at a few sites of each kind and from the lowest poses, by climbing from half-made bonds and by driving them. DFT followed the likeliest paths of the likeliest sorts, going by their tops and by how firmly their products are held. A product is its own path's, and a lower one may lie at another site. A saddle has a negative curvature in DFT, and was followed down on both sides. No barrier was searched for between the gas, the bound state and a path's own start. A lower path, or another reaction altogether, may exist.", "warnings": "The optimiser's points go through the program's interface for dynamics, which can warn of a trajectory's energy whenever the search jumps to an unrelated structure. A real change of electronic state at a given structure shows against its single point, and is then listed as a doubt.", "states": "All of these are r²SCAN+rVV10's, unless a key names another method. An atom's number is its place in the cell, and a bonded neighbour is any atom within about 1.3 times the sum of the covalent radii, which at a saddle can be a mere contact. Energies count from the surface before the step, with any arriving gas far away. An imaginary wavenumber is from DFT's curvature along a direction that the optimiser's model gave, so its size is a lower limit. Where a molecule has no bound empty level, its LUMO is a state of its box. A d band's centre is taken from 10 eV below the Fermi level to 5 eV above. The dipole is the whole cell's, and is positive where its positive end is on top. Lists of vibrations hold the other atoms still, and so can give a smaller imaginary one. Positions are those of the molecule and the atoms that hold it, with the vacuum along +z."}, "known_errors": ["This method's transition states missed our check against measurements: r²SCAN+rVV10 put 18 of 19, mostly of small molecules on silicon and metals, lower against the gas than experiments do, and was off by 0.38 eV on average (76% of their mean size, or 3.7 decades in a rate at 250 °C), and rev-vdW-DF2 by 0.30 eV (59%). A second check judged r²SCAN+rVV10's mean errors by pass marks that we fixed beforehand. Its measurements are mostly of small molecules, and its desorptions mostly of weakly bound ones, near 200 K. The 55 free-energy barriers to desorption from metals were 22% off, mostly too high, which passes, but is no better than guessing one value for all (rev-vdW-DF2 was 30% off, mostly too low, and misses). Without Au and Ag r²SCAN+rVV10's error is 32%, which would miss. The 31 on bare oxides and graphite were 18% off, which passes (rev-vdW-DF2 was 29% off, and misses). The 20 prefactors of desorption were 1.5 decades off, mostly too high, which only just passes, but is no better than guessing one value for all. The 16 free-energy barriers to a first reaction on metals were 26% off, mostly too low, which misses (rev-vdW-DF2 was 26% off, mostly too low, and misses). The 14 free-energy barriers to a layer's decomposition on metals were 51% off, mostly too high, which misses, and is no better than guessing one value for all (rev-vdW-DF2 was 50% off, and misses). The worst was four times too high, in a perfect layer that left its fragments no free site, and 3 more layers gave no value. The 10 chances that a precursor reacts at a collision were 4.2 decades off, too high in 8, which misses, and is no better than guessing one value for all (rev-vdW-DF2 was 4.0 decades off, too high in 8, and misses). About half of those references are our estimates from the dose that saturates a face, whereas the calculation is for its best site. The 12 chances that H₂ or CH₄ reacts at a collision with a metal were 1.6 decades off, too high in 12, which passes (rev-vdW-DF2 was 1.0 decades off, too high in 10, and passes). The 43 full layers' densities were 27% off, which misses. On metals the outcome was right for 42 of 43 molecules that react on heating, and 18 of 27 that leave whole, which misses. Another 5 of its slowest cases hadn't ended. No rate was checked for a precursor of Mo, Ru or Hf, on a native oxide, or for any precursor on a layer.", "In r²SCAN+rVV10, 39 bound states moved by 0.02 eV on average (1% of the binding), and by 0.2 eV at most. The tops of 34 fastest reactions moved by 0.11 eV (11% of the barrier): four were lower by 0.1 to 0.5 eV, and three were higher, the worst by 0.8 and 1.2 eV. Once a slower reaction's top fell by 0.5 eV, which made it the fastest. Both searches share their potentials and their rules for sites, so they can miss the same path.", "Outside the rates, energies are electronic ones, extrapolated to no smearing, with no zero-point, thermal or entropy terms and no spin–orbit coupling. They hold for this slab and coverage, and the slab's size wasn't varied for this case.", "The face is one ideal slab, without steps, defects or impurities other than any that its description names, and it carries one such molecule in each cell.", "These are calculated steps on ideal slabs, and no forecast of whether or where a film grows, even where the methods agree. A rule that we built on such steps called 22 of 50 published cases of selective deposition rightly (44%), where always saying “no selectivity” gets 25."], "doubts": ["Some of these results are doubtful; see the notes after them."], "binding": {"value": {"quantity": "adsorption energy, which is negative where it binds. With its sign turned it's the barrier to desorption, if none lies in the way of adsorption", "eV": {"r²SCAN+rVV10": -0.83, "optB88-vdW": -0.7, "rev-vdW-DF2": -0.64, "RPBE": 0.17}, "agreement": "The slab's 3 methods with dispersion agree on the sign, and span 0.19 eV, or 23% of r²SCAN+rVV10's value. RPBE, without dispersion, has the opposite sign to r²SCAN+rVV10."}, "relaxed_poses_above_the_lowest_in_r²SCAN+rVV10_eV": "0.00, 0.00, 0.00, 0.00, 0.00, 0.00, 0.03. These are the relaxations' own energies, before any search for a lower magnetic state.", "held_by": "1 bond between its O and the face's Pt", "shortest_distances_Å": {"its O to the face's Pt": 2.28}, "states": {"the surface alone": {"bonded_neighbours_Å": {"Pt50": "9 Pt at 2.78 to 2.79", "Pt62": "9 Pt at 2.78 to 2.79"}, "bader_charges_e": {"Pt50": -0.05, "Pt62": -0.05}, "work_function_eV": 5.82, "d_band_centres_from_the_fermi_level_eV": {"Pt50": -2.42, "Pt62": -2.42}, "dipole_e_Å": 0.0}, "the free molecule": {"bonded_neighbours_Å": {"O67": "H73 0.96, C66 1.43", "H69": "C65 1.09"}, "bader_charges_e": {"O67": -1.11, "H69": 0.0}, "homo_lumo_gap_eV": {"r²SCAN+rVV10": 6.35}}, "the bound molecule": {"bonded_neighbours_Å": {"Pt50": "O67 2.28, 9 Pt at 2.79 to 2.83", "Pt62": "9 Pt at 2.75 to 2.81", "O67": "H73 0.97, C66 1.46, Pt50 2.28", "H69": "C65 1.10"}, "bader_charges_e": {"Pt50": 0.11, "Pt62": -0.07, "O67": -1.07, "H69": 0.02, "sum over the atoms from the gas": 0.11}, "work_function_eV": 4.91, "dipole_e_Å": 0.53}}, "vibrations": {"method": "r²SCAN+rVV10, harmonic, with imaginary wavenumbers written as negative", "moving_atoms": "C2H6O", "zero_point_energy_less_the_reactants_eV": 0.02, "wavenumbers_per_cm": [3668, 3118, 3069, 3043, 2946, 2905, 1482, 1459, 1451, 1414, 1379, 1290, 1247, 1151, 1053, 1023, 856, 795, 568, 406, 281, 196, 149, 113, 70, 55, 34]}, "positions_Å": "Pt50 -1.42 8.79 12.84; Pt62 -4.21 8.80 12.78; C65 -3.37 8.90 16.13; C66 -2.11 9.68 15.89; O67 -1.20 8.87 15.11; H68 -3.16 7.96 16.64; H69 -3.87 8.67 15.17; H70 -4.06 9.49 16.73; H71 -2.30 10.62 15.35; H72 -1.60 9.91 16.83; H73 -0.32 9.28 15.12"}, "reactions": [{"sort": "scission of one of its C–H bonds", "equation": "EtOH → C₂H₅O* + H*, by C–H scission", "reacting_bonds": {"where_the_path's_search_began": "at a C bonded to one C, two H and one O, with the molecule's H brought to a Pt atom bonded to nine Pt, and its C to a Pt atom bonded to nine Pt", "bonds_to_break": ["C66–H71"], "pairs_that_the_search_drew_together": ["H71–Pt60", "C66–Pt57"]}, "outcome": "One saddle was found on the path. The product has a lower form, which a learned potential found and DFT relaxed, and the way to it wasn't calculated. The reaction energy is that form's.", "doubts": ["Some of these results are doubtful; see the notes after them."], "values": [{"quantity": "barrier, from the bound molecule to the highest saddle", "eV": {"r²SCAN+rVV10": 0.58, "optB88-vdW": 0.66, "rev-vdW-DF2": 0.58, "RPBE": 0.61}, "agreement": "The slab's 3 methods with dispersion span 0.08 eV, or 14% of r²SCAN+rVV10's value."}, {"quantity": "energy of the highest saddle, from the reactants apart", "eV": {"r²SCAN+rVV10": -0.25, "optB88-vdW": -0.04, "rev-vdW-DF2": -0.06, "RPBE": 0.78}, "agreement": "The slab's 3 methods with dispersion agree on the sign, and span 0.21 eV, or 84% of r²SCAN+rVV10's value. RPBE, without dispersion, has the opposite sign to r²SCAN+rVV10."}, {"quantity": "reaction energy with all the products on the surface, from the reactants apart", "eV": {"r²SCAN+rVV10": -1.23, "optB88-vdW": -0.92, "rev-vdW-DF2": -0.94, "RPBE": 0.01}, "agreement": "The slab's 3 methods with dispersion agree on the sign, and span 0.31 eV, or 25% of r²SCAN+rVV10's value."}], "states": [{"state": "the path's start", "is": "a minimum", "energy_eV": -0.83, "lengths_Å": {"C66–H71": 1.1, "H71–Pt60": 3.72, "C66–Pt57": 3.55}, "bonded_neighbours_Å": {"Pt57": "9 Pt at 2.75 to 2.80", "Pt60": "9 Pt at 2.75 to 2.80", "C66": "H72 1.09, H71 1.10, O67 1.46, C65 1.50", "H71": "C66 1.10"}, "bader_charges_e": {"Pt57": -0.08, "Pt60": -0.07, "C66": 0.47, "H71": 0.02, "sum over the atoms from the gas": 0.11}, "work_function_eV": 4.91, "dipole_e_Å": 0.53, "other_bonds_since_the_reactants": "Pt61–O67 formed"}, {"state": "the saddle", "is": "a saddle", "energy_eV": -0.25, "lengths_Å": {"C66–H71": 1.54, "H71–Pt60": 2.33, "C66–Pt57": 2.44}, "imaginary_wavenumber_per_cm": 811, "bonded_neighbours_Å": {"Pt57": "H71 1.61, C66 2.44, 9 Pt at 2.79 to 2.87", "Pt60": "9 Pt at 2.74 to 2.82", "C66": "H72 1.09, O67 1.35, C65 1.50, Pt57 2.44", "H71": "Pt57 1.61"}, "bader_charges_e": {"Pt57": 0.0, "Pt60": -0.07, "C66": 0.6, "H71": 0.03, "sum over the atoms from the gas": 0.32}, "work_function_eV": 5.09, "dipole_e_Å": 0.42}, {"state": "the path's end", "is": "a minimum", "energy_eV": -1.1, "lengths_Å": {"C66–H71": 2.62, "H71–Pt60": 1.78, "C66–Pt57": 2.12}, "bonded_neighbours_Å": {"Pt57": "H71 1.95, C66 2.12, 9 Pt at 2.74 to 3.00", "Pt60": "H71 1.78, 9 Pt at 2.74 to 2.89", "C66": "H72 1.10, O67 1.37, C65 1.50, Pt57 2.12", "H71": "Pt60 1.78, Pt61 1.80, Pt57 1.95"}, "bader_charges_e": {"Pt57": 0.08, "Pt60": -0.03, "C66": 0.56, "H71": -0.05, "sum over the atoms from the gas": 0.12}, "work_function_eV": 5.33, "dipole_e_Å": 0.28, "other_bonds_since_the_reactants": "Pt57–H71 and Pt61–H71 formed"}, {"state": "the settled product", "bonded_neighbours_Å": {"Pt57": "C66 2.10, 9 Pt at 2.78 to 2.94", "Pt60": "9 Pt at 2.74 to 2.79", "C66": "H72 1.10, O67 1.38, C65 1.50, Pt57 2.10", "H71": "Pt52 1.85, Pt64 1.85, Pt63 1.86"}, "bader_charges_e": {"Pt57": 0.05, "Pt60": -0.06, "C66": 0.54, "H71": -0.07}, "work_function_eV": 5.31, "dipole_e_Å": 0.29}], "vibrations_at_its_top": {"method": "r²SCAN+rVV10, harmonic, with imaginary wavenumbers written as negative", "moving_atoms": "C2H6OPt", "zero_point_energy_less_the_reactants_eV": -0.14, "wavenumbers_per_cm": [3472, 3121, 3094, 3062, 3012, 1978, 1469, 1460, 1424, 1381, 1289, 1222, 1105, 1030, 945, 905, 620, 552, 443, 380, 236, 199, 178, 105, 97, 91, 56, 40, 34, -814]}, "positions_Å": {"the saddle": "Pt57 5.52 6.41 12.90; Pt60 6.94 3.98 12.81; C65 5.20 5.39 16.18; C66 5.59 6.57 15.34; O67 6.77 7.11 15.72; H68 4.97 5.75 17.18; H69 6.01 4.65 16.25; H70 4.31 4.91 15.76; H71 6.02 5.60 14.21; H72 4.79 7.28 15.15; H73 6.94 7.91 15.18", "the settled product": "Pt52 1.43 4.02 12.83; Pt57 5.56 6.40 13.01; Pt60 6.94 3.99 12.79; Pt63 5.56 11.17 12.83; Pt64 9.68 4.02 12.83; C65 5.23 5.19 15.76; C66 5.65 6.48 15.11; O67 6.93 6.80 15.50; H68 4.23 4.90 15.46; H69 5.24 5.34 16.85; H70 5.93 4.39 15.52; H71 11.11 3.21 13.68; H72 4.94 7.31 15.28; H73 7.14 7.69 15.18"}, "notes_on_the_results": {"doubts": ["The program warned of the electronic state or energy of the surface before the step (unconfirmed nonmagnetic state).", "The program warned of the electronic state or energy of the path's start (unconfirmed nonmagnetic state).", "The program warned of the electronic state or energy of the saddle (unconfirmed nonmagnetic state).", "The program warned of the electronic state or energy of the path's end (unconfirmed nonmagnetic state).", "The program warned of the electronic state or energy of the settled product (unconfirmed nonmagnetic state)."]}}, {"sort": "scission of its O–H bond", "equation": "EtOH → OEt* + H*, by O–H scission", "reacting_bonds": {"where_the_path's_search_began": "over one Pt atom", "bonds_to_break": ["O67–H73"], "pairs_that_the_search_drew_together": ["H73–Pt60", "O67–Pt60"]}, "outcome": "One saddle was found on the path. The product has a lower form, which a learned potential found and DFT relaxed, and the way to it wasn't calculated. The reaction energy is that form's.", "doubts": ["Some of these results are doubtful; see the notes after them."], "values": [{"quantity": "barrier, from the bound molecule to the highest saddle", "eV": {"r²SCAN+rVV10": 0.84, "optB88-vdW": 0.85, "rev-vdW-DF2": 0.82, "RPBE": 0.95}, "agreement": "The slab's 3 methods with dispersion span 0.03 eV, or 4% of r²SCAN+rVV10's value."}, {"quantity": "energy of the highest saddle, from the reactants apart", "eV": {"r²SCAN+rVV10": 0.01, "optB88-vdW": 0.15, "rev-vdW-DF2": 0.18, "RPBE": 1.13}, "agreement": "The slab's 3 methods with dispersion agree on the sign, and span 0.17 eV."}, {"quantity": "reaction energy with all the products on the surface, from the reactants apart", "eV": {"r²SCAN+rVV10": -0.41, "optB88-vdW": 0.0, "rev-vdW-DF2": -0.01, "RPBE": 1.11}, "agreement": "The slab's 3 methods with dispersion span 0.41 eV, or 100% of r²SCAN+rVV10's value. RPBE, without dispersion, has the opposite sign to r²SCAN+rVV10."}], "states": [{"state": "the saddle", "is": "a saddle", "energy_eV": 0.01, "lengths_Å": {"O67–H73": 1.62, "H73–Pt60": 2.46, "O67–Pt60": 2.04}, "imaginary_wavenumber_per_cm": 482, "bonded_neighbours_Å": {"Pt60": "O67 2.04, 9 Pt at 2.77 to 2.90", "O67": "C66 1.41, Pt60 2.04", "H73": "Pt55 1.61"}, "bader_charges_e": {"Pt60": 0.25, "O67": -0.94, "H73": 0.21, "sum over the atoms from the gas": -0.12}, "work_function_eV": 5.35, "dipole_e_Å": 0.28, "other_bonds_since_the_reactants": "Pt55–H73 formed"}, {"state": "the settled product", "bonded_neighbours_Å": {"Pt60": "O67 2.15, 9 Pt at 2.66 to 3.02", "O67": "C66 1.45, Pt60 2.15, Pt61 2.16, Pt57 2.17", "H73": "Pt50 1.81, Pt55 1.82, Pt51 1.92"}, "bader_charges_e": {"Pt60": 0.12, "O67": -0.99, "H73": -0.05}, "work_function_eV": 5.01, "dipole_e_Å": 0.47}], "notes_on_the_results": {"doubts": ["The program warned of the electronic state or energy of the surface before the step (unconfirmed nonmagnetic state).", "The program warned of the electronic state or energy of the path's start (unconfirmed nonmagnetic state).", "The program warned of the electronic state or energy of the saddle (unconfirmed nonmagnetic state).", "The program warned of the electronic state or energy of the path's end (unconfirmed nonmagnetic state).", "The program warned of the electronic state or energy of the settled product (unconfirmed nonmagnetic state)."]}}], "rates": {"about": "Rates are by transition-state theory, from each named method's energies on r²SCAN+rVV10's structures, with a value for each temperature. The spread is the range of the methods' logarithms. rev-vdW-DF2 and optB88-vdW are close kin, so their agreement shows little. Gases are ideal, with their translation, rigid rotation, symmetry number and spin. Calculated vibrations are r²SCAN+rVV10's harmonic ones, of the whole molecule and of the surface's light atoms that it engages. A small imaginary one counts as real, and any under 50 cm⁻¹ is raised to that. Estimated vibrations come from a rule of ours, which turns a gas's rigid motions into soft vibrations and is fitted to calculated ones, so their prefactors are only typical ones. On 919 calculated states, most of them outside that fit, it misses the free energy's thermal part by 12% on average (about 13-fold in a rate at 280 °C), and by far more with bulky ligands, so it's shifted to match a like calculated state where there is one. Every site is taken to cover 0.2 nm², to match the calculated one, to ignore its neighbours and to trap each molecule that strikes it while it's empty. Desorption follows from that by detailed balance. “At once” marks a constant over kT/h, about 10¹³ s⁻¹, where this theory fails and no spread is given. A reaction's rate is how fast an unreacted site is converted for good, if that were its only reaction. A product can fall back until its by-product leaves, or until a further step uses it up, which is assumed to take a second. Only the time that a site spends unreacted is counted, so a rate can exceed that step's. An H atom that splits off an arriving molecule on a metal is assumed not to return. The rate includes the wait for a molecule, so it can't exceed the collisions, and methods that all reach that limit may still differ on the barrier. Tunnelling, other conformers and a weakly bound molecule's free gliding are left out, so the spread isn't the whole error. These are single steps on an ideal face, and not rates of growth.", "celsius": [150, 250, 350, 450], "gas_pressure_Pa": 10, "log10_collisions_with_a_site_per_second": [4.6, 4.5, 4.5, 4.5], "the_whole_molecule": {"vibrations": "calculated", "entropy_of_adsorption_J_per_mol_K_at_250_C_and_1_bar": -155, "desorption": {"log10_prefactor_per_second_at_250_C": 16.4, "arrhenius_activation_energy_eV_at_250_C": {"r²SCAN+rVV10": 0.74, "rev-vdW-DF2": 0.55, "optB88-vdW": 0.61}, "log10_rate_constant_per_second": {"r²SCAN+rVV10": [7.5, 9.3, 10.4, 11.2], "rev-vdW-DF2": [9.8, 11.1, 11.9, 12.5], "optB88-vdW": [9.1, 10.5, 11.5, 12.1], "spread": [2.3, 1.8, 1.5, 1.3]}}, "log10_share_of_sites_taken_if_it_did_not_react": {"r²SCAN+rVV10": [-3.0, -4.7, -5.9, -6.7], "rev-vdW-DF2": [-5.3, -6.6, -7.5, -8.1], "optB88-vdW": [-4.6, -6.0, -7.0, -7.7], "spread": [2.3, 1.9, 1.6, 1.4]}}, "reactions": [{"equation": "EtOH → C₂H₅O* + H*, by C–H scission", "note": "By r²SCAN+rVV10 at 150 °C its H could return within a second, so its rate holds only if that H is carried off.", "vibrations": "calculated", "over_its_transition_state_from_the_bound_molecule": {"log10_prefactor_per_second_at_250_C": 13.2, "arrhenius_activation_energy_eV_at_250_C": {"r²SCAN+rVV10": 0.46, "rev-vdW-DF2": 0.46, "optB88-vdW": 0.54}, "log10_rate_constant_per_second": {"r²SCAN+rVV10": [7.8, 8.8, 9.5, 10.0], "rev-vdW-DF2": [7.8, 8.8, 9.5, 10.1], "optB88-vdW": [6.8, 8.0, 8.8, 9.5], "spread": [1.0, 0.8, 0.7, 0.6]}}, "log10_reverse_rate_constant_per_second": {"r²SCAN+rVV10": [1.5, 3.8, 5.4, 6.6], "rev-vdW-DF2": [2.8, 4.9, 6.3, 7.3], "optB88-vdW": [2.7, 4.8, 6.2, 7.3], "spread": [1.3, 1.1, 0.9, 0.7]}, "log10_chance_that_a_colliding_molecule_reacts_before_it_leaves": {"r²SCAN+rVV10": [-0.2, -0.6, -0.9, -1.2], "rev-vdW-DF2": [-2.0, -2.3, -2.4, -2.5], "optB88-vdW": [-2.4, -2.6, -2.6, -2.7], "spread": [2.2, 2.0, 1.7, 1.5]}, "log10_rate_per_site_per_second_if_it_were_the_only_reaction": {"r²SCAN+rVV10": [4.4, 3.9, 3.6, 3.3], "rev-vdW-DF2": [2.5, 2.2, 2.1, 2.0], "optB88-vdW": [2.2, 2.0, 1.9, 1.8], "spread": [2.2, 1.9, 1.7, 1.5]}}, {"equation": "EtOH → OEt* + H*, by O–H scission", "note": "By r²SCAN+rVV10 at 150 °C its H could return within a second, so its rate holds only if that H is carried off.", "vibrations": "calculated and estimated", "over_its_transition_state_from_the_bound_molecule": {"log10_prefactor_per_second_at_250_C": 12.2, "log10_rate_constant_per_second": {"r²SCAN+rVV10": [4.2, 5.7, 6.8, 7.5], "rev-vdW-DF2": [4.5, 5.9, 7.0, 7.7], "optB88-vdW": [4.2, 5.7, 6.8, 7.5], "spread": [0.3, 0.2, 0.2, 0.2]}}, "log10_rate_per_site_per_second_if_it_were_the_only_reaction": {"r²SCAN+rVV10": [1.3, 1.0, 0.9, 0.8], "rev-vdW-DF2": [-0.8, -0.6, -0.5, -0.4], "optB88-vdW": [-0.4, -0.3, -0.2, -0.1], "spread": [2.1, 1.6, 1.4, 1.2]}}]}, "notes_on_the_results": {"doubts": ["The program warned of the electronic state or energy of the surface alone (unconfirmed nonmagnetic state).", "The program warned of the electronic state or energy of the bound molecule (unconfirmed nonmagnetic state)."]}, "run_times": ["placing of the adsorbate's starts, by geometry alone: 2 s on 4 vCPUs (AMD EPYC).", "relaxations with a learned potential, and not DFT, 2 runs (73 atoms): 1 to 19 s each on one shared H100.", "anneals by molecular dynamics, and relaxations with a learned potential, and not DFT, 3 runs (73 atoms): 22 to 60 s each on one shared H100.", "search for poses with the learned potential PET-MAD-S 1.6.0 and D3 (73 atoms): 1,098 s on 16 vCPUs (AMD EPYC).", "r²SCAN+rVV10 relaxation, with the learned potential PET-MAD choosing the steps, 10 runs (64 to 73 atoms): 113 to 353 s each on 16 vCPUs (AMD EPYC).", "r²SCAN+rVV10 single point, with a search for lower electronic states, 10 runs (64 to 73 atoms): 1,273 to 2,070 s each on 16 vCPUs (AMD EPYC).", "r²SCAN+rVV10 relaxation of a molecule in the DFT code, with the learned potential PET-MAD choosing the steps (9 atoms): 20 s on 8 vCPUs (AMD EPYC).", "r²SCAN+rVV10 single point of a molecule in the DFT code, with a search for lower electronic states (9 atoms): 23 s on 8 vCPUs (AMD EPYC).", "search for the step's paths with the learned potential PET-MAD and D3(BJ), 2 runs (73 atoms): 1,001 to 1,590 s each on 16 vCPUs (Intel Xeon).", "r²SCAN+rVV10 search for saddles and their ends in the DFT code, with the learned potential PET-MAD choosing the steps, 2 runs (73 atoms): 1,987 to 2,490 s each on 16 vCPUs (AMD EPYC).", "rev-vdW-DF2 single point, with a search for lower electronic states, 4 runs (64 to 73 atoms): 296 to 447 s each on 16 vCPUs (AMD EPYC).", "optB88-vdW single point, with a search for lower electronic states, 4 runs (64 to 73 atoms): 306 to 488 s each on 16 vCPUs (AMD EPYC).", "RPBE single point, with a search for lower electronic states, 4 runs (64 to 73 atoms): 272 to 416 s each on 16 vCPUs (AMD EPYC).", "rev-vdW-DF2 single point of a molecule in the DFT code, with a search for lower electronic states (9 atoms): 16 s on 8 vCPUs (AMD EPYC).", "optB88-vdW single point of a molecule in the DFT code, with a search for lower electronic states (9 atoms): 16 s on 8 vCPUs (AMD EPYC).", "RPBE single point of a molecule in the DFT code, with a search for lower electronic states (9 atoms): 9 s on 8 vCPUs (AMD EPYC).", "rev-vdW-DF2 single points on 3 structures in the DFT code, with a search for lower electronic states, 2 runs (73 atoms): 1,032 to 1,075 s each on 16 vCPUs (AMD EPYC).", "optB88-vdW single points on 3 structures in the DFT code, with a search for lower electronic states, 2 runs (73 atoms): 1,031 to 1,064 s each on 16 vCPUs (AMD EPYC).", "RPBE single points on 3 structures in the DFT code, with a search for lower electronic states, 2 runs (73 atoms): 1,060 to 1,307 s each on 16 vCPUs (AMD EPYC).", "r²SCAN+rVV10 force constants by finite differences in the DFT code, 5 runs (64 to 73 atoms): 317 to 2,299 s each on 16 vCPUs (AMD EPYC).", "r²SCAN+rVV10 force constants by finite differences in the DFT code (9 atoms): 538 s on 8 vCPUs (Intel Xeon)."]}